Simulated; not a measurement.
{"formula": "Rb3La2InO6", "space_group": "C2/m", "property": "spin–orbit splittings at the band edges", "method": {"name": "r²SCAN with spin–orbit coupling", "program": "dft", "known_error": "In our tests on 11 semiconductors with no atom heavier than tellurium, r²SCAN's split-off energies were typically 5% under the measured ones (in Carrier and Wei, arXiv:cond-mat/0403409), while its gaps are usually too narrow, and its spin splittings have had only one test against measurement (Sakano et al., arXiv:1205.3005)."}, "notes": ["The bands, and so the gap, were made self-consistent with spin–orbit coupling, with no atom moved.", "The crystal has an inversion, which with time reversal keeps every level twofold, so no band's spins are split.", "The remaining notes are on the crystal's structure and ground state.", "The gap in r²SCAN is typically 20 to 30% too narrow, by our tests."], "values": {"r²SCAN_gap_without_the_coupling_eV": 3.32, "r²SCAN_gap_with_the_coupling_eV": 3.29, "valence_top_at": "Γ", "conduction_bottom_at": "Γ", "valence_spin_splitting_meV": 0, "valence_spin_splitting_coefficient_α_eV_Å": 0, "conduction_spin_splitting_meV": 0, "conduction_spin_splitting_coefficient_α_eV_Å": 0}, "structure": {"cell": {"a": 6.235, "b": 10.798, "c": 6.85, "beta": 107.57}, "sites": [["Rb", "2a", 0, 0, 0], ["Rb", "4g", 0, 0.3376, 0], ["La", "4h", 0, 0.1669, 0.5], ["In", "2d", 0, 0.5, 0.5], ["O", "4i", 0.2474, 0, 0.6815], ["O", "8j", 0.2166, 0.3438, 0.6815]], "relaxed_in": "r²SCAN", "starting_structure": "a calculated one from the Alexandria database"}, "ground_state": {"method": "r²SCAN", "program": "dft", "energy_above_hull_meV_per_atom": 52, "magnetic_order": "none"}, "notes_on_the_results": {"notes": ["Without the coupling, neither edge is a threefold level that lies clear of the other bands, so no split-off energy is given."]}, "run_times": {"this_property": ["r²SCAN+SOC single point with band energies (12 atoms, 45 k-points, with a search for the band edges over many further k-points): 28 s on 16 vCPUs (Intel Xeon)."]}}